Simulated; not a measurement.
{"formula": "Y2W3O12", "space_group": "Pbcn", "property": "point defect", "of": {"defect": "Pr on Y's site"}, "method": {"name": "r²SCAN supercell at one k-point, searched from several starting structures in PBEsol, relaxed in VASP, given its energies by single points in our DFT code, corrected for its size, and set against HSE06's band edges, with the 4f electrons of Pr held in the core, as many as Pr³⁺ has", "program": "VASP 6.6.1 for the supercells' structures, with our DFT code for their energies, our DFT code for the band edges and the permittivity, and pydefect 0.10.1 for the correction", "known_error": "This sort of defect wasn't checked systematically, but donors' levels deeper than 0.1 eV were 0.4 eV from measured ones on average, and anion vacancies' 0.6 eV; any level at which the 4f shell of Pr gains or loses an electron is missing, and so is any charge that needs one; formation energies were 0.5 eV off for Schottky and Frenkel pairs, nearly all in halides, and a like calculation of neutral oxygen vacancies was 0.8 eV off. All those tests but the oxygen vacancies' had VASP's energies for the supercells, and not our DFT code's. The cells weren't relaxed again in our DFT code, which would usually change the energies only slightly."}, "notes": ["Charges from +2 to −2 were calculated, in a supercell of 68 atoms whose images lie 10.1 Å apart. There, at one mean-value k-point, away from Γ, VASP relaxed 15 defect structures with PBEsol, and then, with r²SCAN, the best at each charge that the defect held. A relaxation stops, often at its first step in the second functional, once it is predicted to gain under 4 meV more in the first or 8 meV in the second, and that gain is counted. One that runs out of steps may have up to 50 meV left. The size correction (after Kumagai and Oba) uses a static permittivity of 5.9 to 6.3 by axis.", "The 4f electrons of Pr are held in the core, so any band edge, level or trapping that they would bring is left out.", "O₂ is taken as no richer than at 1000 K and 1 bar, and all else is at 0 K.", "An electron that might trap itself beside it wasn't sought. Only the nearest neighbours are listed, so longer bonds may be left out. In such a compound of W, HSE06's gap may be too wide as well as too narrow, and the levels' depths err with it. The edges' error also passes into the formation energies of charged states, and of those with a shallow or localised carrier.", "The remaining notes are on the crystal's structure and ground state.", "A real form can lie above another if it is made at high pressure or temperature. DFT can also misrank two forms, as r²SCAN puts rutile above anatase, and hcp Co above bcc.", "In a wide-gap oxide of Ti, V, Nb, Ta, Mo or W, the gap in r²SCAN is typically 0 to 15% below the measured edge of absorption, by our tests."], "caution": "Some of these results are doubtful; see the notes after them.", "structure": {"cell": {"a": 14.05, "b": 10.05, "c": 10.158}, "sites": [["Y", "8d", 0.1179, 0.2508, 0.032], ["W", "4c", 0, 0.5256, 0.25], ["W", "8d", 0.143, 0.1085, 0.3844], ["O", "8d", 0.0329, 0.1802, 0.431], ["O", "8d", 0.0616, 0.3727, 0.8646], ["O", "8d", 0.0831, 0.4232, 0.1662], ["O", "8d", 0.139, 0.0658, 0.9121], ["O", "8d", 0.1627, 0.1394, 0.2145], ["O", "8d", 0.236, 0.18, 0.4794]], "relaxed_in": "r²SCAN", "starting_structure": "a calculated one from the Materials Project"}, "values": {"host_band_gap_eV": 6.16, "stable_charges": [0], "transition_levels": [], "formation_energy_with_fermi_level_at_valence_band_top_eV": {"0": 0.58}, "formation_energy_with_fermi_level_in_mid_gap_eV": 0.58, "growth_for_these_energies": {"favours_the_defect": "most", "chemical_potentials_from_elements_at_0_K_eV": {"Pr": -8.54, "Y": -8.69}, "in_equilibrium_with": ["solid Pr₂W₃O₁₂ from the Materials Project"]}}, "ground_state": {"method": "r²SCAN", "program": "our DFT code", "energy_above_hull_meV_per_atom": 17, "magnetic_order": "none"}, "notes_on_the_results": {"notes": ["Aligned by the mean electrostatic potential, HSE06's valence-band top lies 0.71 eV below r²SCAN's, and its conduction-band bottom 0.42 eV above r²SCAN's, whose gap is 5.02 eV with the supercell's settings. These values leave out spin–orbit coupling, which narrows the ground state's gap by 0.02 eV. Unless it is said below, a deep level stays put while those edges move, so its depth changes by that edge's shift.", "The formation energies and levels are from single points in our DFT code with r²SCAN, at the same k-point, on the structures that VASP relaxed: the perfect cell's and the defect's at charges of +2 and 0, and also as the trapped hole distorts it. The elements' energies are our DFT code's too, as the chemical potentials are. The structures, the spins, the orbitals that decide which states count and the relaxation that follows a capture are VASP's. So are r²SCAN's own gap and band edges above, and the energy by which the perfect crystal traps a carrier, which therefore compares only roughly with the energies here. Our DFT code holds the 4f electrons of Pr in the core too, with an f projector that was set by agreement with VASP.", "At a charge of 0, it has 6 O at 2.33 to 2.38 Å, where Y had 6 O at 2.23 to 2.27 Å. At a charge of +1 the defect has the localised hole. 48% of its orbital is on one O, with 41% in all on three more O nearby. The first O's bond to W, of 1.78 Å, lengthens by 0.05 Å, and its bond to Y, of 2.23 Å, lengthens by 0.13 Å. The O moves 0.21 Å relative to those neighbours.", "At a charge of +2 it or the atoms near it can rearrange, but the best such structure that was found misses being stable by 0.71 eV where it comes nearest: it has 6 O at 2.26 to 2.58 Å, where Y had 6 O at 2.23 to 2.27 Å, and lies 0.5 Å off the site, and 2 O atoms have moved 1.0 to 1.1 Å off their sites.", "The following capture's numbers are only for information, and aren't settled, since the energy of one of its two charges isn't. At a charge of +1 the defect can capture an electron from the conduction-band bottom, which frees 5.40 eV. The atoms then move, by 5.6 amu^½ Å in mass-weighted distance, and give 0.89 eV to phonons, so the emission peaks at 4.52 eV. Of that relaxation, 0.26 eV is the correction for the cell's size, mostly for the ions' polarisation beyond it. The motion and its forces are only those within the cell. By the forces that set off that motion, the phonons' mean energy is 61 meV, and so the Huang–Rhys factor is 14. That makes the band 0.55 eV wide at half its height in the cold, and 0.60 eV at 300 K. The two states' parabolas cross 5.7 eV up, which is the classical barrier to capture without light. Any error in HSE06's gap passes into these energies.", "A hole traps itself beside it by 0.72 eV, and in the perfect crystal by 0.67 eV, both by VASP, so the defect hardly binds it, and the energy and levels at a charge of +1 aren't counted.", "These numbers aren't settled, and are only for information. With the Fermi level at the valence-band top, the formation energy came out at 0.54 eV at a charge of +2 and −0.17 eV at +1. A localised carrier's energy is from an orbital of the distorted cell without it, and moves with its band edge from r²SCAN to HSE06. Counted from the valence-band top, the runs put the level (+1/0) at 0.75 eV.", "The remaining notes are on the crystal's structure and ground state.", "The crystal lies 17 meV per atom above another structure of this formula, one built by analogy in space group C2/c."]}, "run_times": {"this_property": ["Our DFT code, r²SCAN single point, 4 runs (68 atoms): from 15 s (8 k-points) to 96 s (1 k-point) on 16 vCPUs, summing to 4.3 min.", "Our DFT code, r²SCAN single point (68 atoms, 1 k-point): 72 s on 4 vCPUs (Intel Xeon).", "Our DFT code, HSE06 single point with band energies (68 atoms, 4 k-points, bands at 3 k-points): 12 min on 32 vCPUs (AMD EPYC).", "Our DFT code, r²SCAN single point with band energies (68 atoms, 18 k-points, bands at 4 k-points): 21 s on 16 vCPUs (AMD EPYC).", "Our DFT code, r²SCAN single point with band energies (68 atoms, 18 k-points, bands at 11 k-points): 3.4 min on 4 vCPUs (Intel Xeon).", "Our DFT code, r²SCAN DFPT Γ-point phonons, permittivity and Born charges with their ground state (68 atoms, 8 k-points, further k-points of its own for the field's response): 7.8 min on 16 vCPUs (AMD EPYC).", "pydefect, finite-size charge corrections, 20 runs: 2 to 9 s each on 4 vCPUs, summing to 79 s.", "Its runs, timed or not, include those on the perfect crystal, and any on an element, but not those behind its hull of competing phases."]}}